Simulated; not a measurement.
{"formula": "Na2PbPuTe4", "space_group": "P2/m", "property": "effective masses", "method": {"name": "r²SCAN+rVV10 without spin–orbit coupling or phonons, as the bare bands' conductivity masses, averaged over each edge's carriers at 300 K", "program": "The DFT code and BoltzTraP2 26.3.1", "known_error": "We have no test on magnets or on bands as narrow as its electrons', whose masses depend strongly on the functional, and whose real carriers often hop as small polarons."}, "notes": ["A carrier's mass is the harmonic mean over directions.", "The distance to the next band is the least at one k-point, among the states within 0.1 eV of the edge.", "The moments are held in their order, which a real crystal may have lost at 300 K. Another order, even of nearly the same energy, can halve or double a heavy mass.", "In reality an actinide's 5f bands are much changed by spin–orbit coupling and by correlation, which are left out, so the figures for any edge that is made of them are only a rough guide.", "The remaining notes are on the crystal's structure and ground state.", "A partly filled 5f shell has several states in r²SCAN, and a calculation can end in one that is up to 0.1 eV per atom above the lowest, with another gap and another ranking of the magnetic orders.", "Without spin–orbit coupling, the gap in r²SCAN+rVV10 of a compound of Pb, Bi or Po can be far wider than the real one, as it is in PbTe and Bi₂Te₃.", "r²SCAN+rVV10 can choose the wrong magnetic order, or give one to a crystal that really has none."], "caution": "Some of these results are doubtful; see the notes after them.", "structure": {"cell": {"a": 7.778, "b": 4.517, "c": 7.854, "beta": 109.3}, "sites": [["Na", "1a", 0, 0, 0], ["Na", "1f", 0, 0.5, 0.5], ["Pb", "1e", 0.5, 0.5, 0], ["Pu", "1g", 0.5, 0, 0.5], ["Te", "2m", 0.2596, 0, 0.7371], ["Te", "2n", 0.2639, 0.5, 0.2658]], "relaxed_in": "r²SCAN+rVV10", "starting_structure": "a calculated one from the Alexandria database"}, "values": {"electron_mass_mₑ": 9.8, "electron_masses_by_direction_mₑ": {"along a": 6.3, "along b": 13, "normal to the ab plane": 14}, "electron_density_of_states_mass_mₑ": 9.1, "effective_density_of_conduction_states_at_300_K_per_cm3": 6.9e+20, "distance_to_the_next_conduction_band_of_its_spin_eV": 0.01, "hole_mass_mₑ": 0.62, "hole_masses_by_direction_mₑ": {"along c": 0.36, "along b": 0.81, "normal to the bc plane": 1.3}, "hole_density_of_states_mass_mₑ": 0.77, "effective_density_of_valence_states_at_300_K_per_cm3": 1.7e+19, "distance_to_the_next_valence_band_of_its_spin_eV": 0.0}, "ground_state": {"method": "r²SCAN+rVV10", "program": "dft", "energy_above_hull_meV_per_atom": 29, "magnetic_order": "antiferromagnetic"}, "notes_on_the_results": {"notes": ["HSE06 leaves no gap, so the real crystal may be a semimetal without these band edges.", "The magnetic cell is twice as large as the crystal's primitive cell. That folds the bands, so the next band can be the same one, brought from another wavevector.", "The remaining notes are on the crystal's structure and ground state.", "The ground state's moments on plutonium are the spins alone, without the orbital moments that spin–orbit coupling brings. The real moments on plutonium, and their order, may be quite different, or they may vanish."]}, "run_times": {"this_property": ["r²SCAN+rVV10 single point with band energies, 6 runs (16 atoms, 189 k-points, spin-polarised): from 4.9 min (bands at 37 k-points) to 12 min (bands at 320 k-points) on 16 vCPUs (Intel Xeon), summing to 48 min.", "BoltzTraP2, band interpolation and Boltzmann transport (16 atoms, 12 bands, 794 irreducible k-points): 24 s on 4 vCPUs (Intel Xeon).", "Together these used 13 vCPU-hours."]}}